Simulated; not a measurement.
{"material": "amorphous Ta₀.₆B₀.₄O₂.₁ on 4H-SiC", "family": "amorphous insulators on GaN and silicon carbide", "design": {"channel": "4H-SiC", "host": "Ta", "guest": "B", "share": 0.4, "nitrogen": 0}, "what": "one periodic stack of amorphous Ta₀.₆B₀.₄O₂.₁ and 4H-SiC(0001), with two interfaces", "formula": "Ta19B13C120H24O79Si120", "method": "Quenched from the melt with the learned potential PET-MAD, and partly relaxed in r²SCAN with the channel's inner planes held. The barriers use this stack's line-up, HSE06 edges for the channel, and dielectric-dependent PBE0 edges for the vibrating glass. The channel is two mirrored halves, whose backs are capped with hydrogen and face each other across a gap.", "check_against_measurements": {"summary": "Barriers for holes were compared with 18 photoemission values from three groups, mostly of simple oxides on GaN. A change of insulator within one group's values was 0.63 eV off, against 1.03 eV for predicting no change, but among the metal oxides alone it was hardly better than predicting no change. Barriers for electrons failed the same check (1.6 eV off, no better than no change), and oxynitrides, the interface's own dipole and the other properties are unchecked.", "properties": {"barrier for holes": {"bar": "missed, with an error in a change of 0.63 eV, where 0.5 was allowed and predicting no change gives 1.03", "least_change_taken_as_resolved": "0.65 eV"}}, "failed": {"barrier for electrons": "an error in a change of 1.63 eV, against a bar of 0.50 and 1.60 for predicting no change"}}, "known_limit": "Against 12 measured cases on GaN and SiC, ten of this method's conduction edges were within about 0.8 eV, as often high as low. MgO's was about 3 eV too low, and that of an oxide of Al and Ti 1.5 eV too high. So a change in the barrier for electrons between insulators was no better than predicting none.", "caveats": ["By our own rule, a cell is partly crystallised if its cations' strongest Bragg peak is over half a perfect crystal's. Glassy ones have 0.15 to 0.4 of it, and some lie between.", "The hybrid's gaps of these glasses can miss those of real films by about 2 eV either way. Silica's is 9.9 eV against a measured 8.9 (Afanas'ev and Stesmans, 2000), and MgO's barriers on GaN are 2.3 eV for holes and 0.1 for electrons, against a measured 1.2 and 2.8 (Supardan and colleagues, 2019)."], "quench_ps": 13.8, "partly_crystallised": false, "strongest_bragg_peak_of_the_cations": 0.285, "barriers_ev": {"electrons": 0.745, "holes": 2.563}, "r2scan_gap_at_one_k_point_ev": 2.099, "largest_force_left_ev_angstrom": 0.065, "structure_from_learned_potential": {"lattice_angstrom": [[9.228, 5.328, 0.0], [-9.228, 5.328, 0.0], [0.0, 0.0, 45.234]], "sites_fractional": [["Si", 0.9994, 0.5029, 0.6064], ["Si", 0.1639, 0.8339, 0.6054], ["Si", 0.9992, 0.0026, 0.606], ["Si", 0.1652, 0.3328, 0.606], ["Si", 0.3302, 0.6652, 0.6066], ["Si", 0.3327, 0.1655, 0.6072], ["Si", 0.5018, 0.4968, 0.6065], ["Si", 0.6655, 0.8353, 0.6052], ["Si", 0.5033, 0.9963, 0.6073], ["Si", 0.6641, 0.3363, 0.6059], ["Si", 0.8339, 0.6679, 0.6057], ["Si", 0.8352, 0.1684, 0.6063], ["C", 0.1664, 0.6675, 0.592], ["C", 0.3359, 0.9993, 0.5936], ["C", 0.1679, 0.1671, 0.592], ["C", 0.3348, 0.5004, 0.5934], ["C", 0.4971, 0.8305, 0.5918], ["C", 0.4974, 0.3311, 0.5914], ["C", 0.6664, 0.6673, 0.593], ["C", 0.832, 0.001, 0.5915], ["C", 0.6663, 0.1677, 0.5936], ["C", 0.8323, 0.5006, 0.5919], ["C", 0.9985, 0.8351, 0.5916], ["C", 0.9997, 0.3361, 0.5921], ["Si", 0.1667, 0.6667, 0.5503], ["Si", 0.3341, 0.0, 0.5509], ["Si", 0.1671, 0.1668, 0.5505], ["Si", 0.3337, 0.5, 0.5508], ["Si", 0.4989, 0.8327, 0.5502], ["Si", 0.499, 0.3326, 0.5502], ["Si", 0.6667, 0.6667, 0.5506], ["Si", 0.8333, 0.0003, 0.5502], ["Si", 0.6665, 0.1668, 0.5509], ["Si", 0.8332, 0.5, 0.5503], ["Si", 0.9995, 0.8337, 0.5501], ["Si", 0.9997, 0.3338, 0.5504], ["C", 0.1667, 0.5, 0.5364], ["C", 0.3333, 0.8333, 0.5364], ["C", 0.1667, 1.0, 0.5364], ["C", 0.3333, 0.3333, 0.5364], ["C", 0.5, 0.6667, 0.5364], ["C", 0.5, 0.1667, 0.5364], ["C", 0.6667, 0.5, 0.5364], ["C", 0.8333, 0.8333, 0.5364], ["C", 0.6667, 1.0, 0.5364], ["C", 0.8333, 0.3333, 0.5364], ["C", 0.0, 0.6667, 0.5364], ["C", 0.0, 0.1667, 0.5364], ["Si", 0.1667, 0.5, 0.4945], ["Si", 0.3333, 0.8333, 0.4945], ["Si", 0.1667, 1.0, 0.4945], ["Si", 0.3333, 0.3333, 0.4945], ["Si", 0.5, 0.6667, 0.4945], ["Si", 0.5, 0.1667, 0.4945], ["Si", 0.6667, 0.5, 0.4945], ["Si", 0.8333, 0.8333, 0.4945], ["Si", 0.6667, 1.0, 0.4945], ["Si", 0.8333, 0.3333, 0.4945], ["Si", 0.0, 0.6667, 0.4945], ["Si", 0.0, 0.1667, 0.4945], ["C", 0.1667, 0.6667, 0.4806], ["C", 0.3333, 0.0, 0.4806], ["C", 0.1667, 0.1667, 0.4806], ["C", 0.3333, 0.5, 0.4806], ["C", 0.5, 0.8333, 0.4806], ["C", 0.5, 0.3333, 0.4806], ["C", 0.6667, 0.6667, 0.4806], ["C", 0.8333, 0.0, 0.4806], ["C", 0.6667, 0.1667, 0.4806], ["C", 0.8333, 0.5, 0.4806], ["C", 0.0, 0.8333, 0.4806], ["C", 0.0, 0.3333, 0.4806], ["Si", 0.1667, 0.6667, 0.4388], ["Si", 0.3333, 0.0, 0.4388], ["Si", 0.1667, 0.1667, 0.4388], ["Si", 0.3333, 0.5, 0.4388], ["Si", 0.5, 0.8333, 0.4388], ["Si", 0.5, 0.3333, 0.4388], ["Si", 0.6667, 0.6667, 0.4388], ["Si", 0.8333, 0.0, 0.4388], ["Si", 0.6667, 0.1667, 0.4388], ["Si", 0.8333, 0.5, 0.4388], ["Si", 0.0, 0.8333, 0.4388], ["Si", 0.0, 0.3333, 0.4388], ["C", 1.0, 0.5, 0.425], ["C", 0.1667, 0.8333, 0.425], ["C", 0.0, 0.0, 0.425], ["C", 0.1667, 0.3333, 0.425], ["C", 0.3333, 0.6667, 0.425], ["C", 0.3333, 0.1667, 0.425], ["C", 0.5, 0.5, 0.425], ["C", 0.6667, 0.8333, 0.425], ["C", 0.5, 1.0, 0.425], ["C", 0.6667, 0.3333, 0.425], ["C", 0.8333, 0.6667, 0.425], ["C", 0.8333, 0.1667, 0.425], ["Si", 1.0, 0.5, 0.3832], ["Si", 0.1667, 0.8333, 0.3832], ["Si", 0.0, 0.0, 0.3832], ["Si", 0.1667, 0.3333, 0.3832], ["Si", 0.3333, 0.6667, 0.3832], ["Si", 0.3333, 0.1667, 0.3832], ["Si", 0.5, 0.5, 0.3832], ["Si", 0.6667, 0.8333, 0.3832], ["Si", 0.5, 1.0, 0.3832], ["Si", 0.6667, 0.3333, 0.3832], ["Si", 0.8333, 0.6667, 0.3832], ["Si", 0.8333, 0.1667, 0.3832], ["C", 0.1667, 0.6667, 0.3692], ["C", 0.3333, 0.0, 0.3692], ["C", 0.1667, 0.1667, 0.3692], ["C", 0.3333, 0.5, 0.3692], ["C", 0.5, 0.8333, 0.3692], ["C", 0.5, 0.3333, 0.3692], ["C", 0.6667, 0.6667, 0.3692], ["C", 0.8333, 0.0, 0.3692], ["C", 0.6667, 0.1667, 0.3692], ["C", 0.8333, 0.5, 0.3692], ["C", 0.0, 0.8333, 0.3692], ["C", 0.0, 0.3333, 0.3692], ["H", 0.1667, 0.6667, 0.3456], ["H", 0.3333, 0.0, 0.3456], ["H", 0.1667, 0.1667, 0.3456], ["H", 0.3333, 0.5, 0.3456], ["H", 0.5, 0.8333, 0.3456], ["H", 0.5, 0.3333, 0.3456], ["H", 0.6667, 0.6667, 0.3456], ["H", 0.8333, 0.0, 0.3456], ["H", 0.6667, 0.1667, 0.3456], ["H", 0.8333, 0.5, 0.3456], ["H", 0.0, 0.8333, 0.3456], ["H", 0.0, 0.3333, 0.3456], ["Si", 0.0046, 0.5048, 0.0001], ["Si", 0.1654, 0.8343, 0.0011], ["Si", 0.0033, 0.0012, 0.0011], ["Si", 0.1676, 0.336, 0.0009], ["Si", 0.3347, 0.6716, 0.0016], ["Si", 0.3337, 0.1686, 0.0005], ["Si", 0.4956, 0.4988, 0.9994], ["Si", 0.6645, 0.834, 0.0008], ["Si", 0.5038, 0.0028, 0.0008], ["Si", 0.6658, 0.3327, 0.9999], ["Si", 0.8329, 0.6707, 0.9995], ["Si", 0.8313, 0.1699, 0.9993], ["C", 0.1679, 0.67, 0.015], ["C", 0.3342, 0.0017, 0.0132], ["C", 0.1681, 0.169, 0.0145], ["C", 0.333, 0.5031, 0.0144], ["C", 0.5007, 0.8362, 0.0152], ["C", 0.5003, 0.3346, 0.0138], ["C", 0.6647, 0.6658, 0.0131], ["C", 0.8345, 0.0024, 0.0129], ["C", 0.667, 0.1689, 0.0149], ["C", 0.8338, 0.5024, 0.0124], ["C", 0.9992, 0.8332, 0.0149], ["C", 0.9999, 0.3351, 0.0134], ["Si", 0.1668, 0.6672, 0.0562], ["Si", 0.3336, 0.0004, 0.0555], ["Si", 0.167, 0.1671, 0.0559], ["Si", 0.3334, 0.5006, 0.0558], ["Si", 0.5002, 0.8339, 0.0562], ["Si", 0.5001, 0.3335, 0.0555], ["Si", 0.6662, 0.6662, 0.0553], ["Si", 0.8335, 0.0007, 0.0553], ["Si", 0.6667, 0.167, 0.0559], ["Si", 0.8334, 0.5005, 0.0551], ["Si", 0.9996, 0.8329, 0.0561], ["Si", 0.9998, 0.3335, 0.0554], ["C", 0.1667, 0.5, 0.0695], ["C", 0.3333, 0.8333, 0.0695], ["C", 0.1667, 1.0, 0.0695], ["C", 0.3333, 0.3333, 0.0695], ["C", 0.5, 0.6667, 0.0695], ["C", 0.5, 0.1667, 0.0695], ["C", 0.6667, 0.5, 0.0695], ["C", 0.8333, 0.8333, 0.0695], ["C", 0.6667, 1.0, 0.0695], ["C", 0.8333, 0.3333, 0.0695], ["C", 0.0, 0.6667, 0.0695], ["C", 0.0, 0.1667, 0.0695], ["Si", 0.1667, 0.5, 0.1113], ["Si", 0.3333, 0.8333, 0.1113], ["Si", 0.1667, 1.0, 0.1113], ["Si", 0.3333, 0.3333, 0.1113], ["Si", 0.5, 0.6667, 0.1113], ["Si", 0.5, 0.1667, 0.1113], ["Si", 0.6667, 0.5, 0.1113], ["Si", 0.8333, 0.8333, 0.1113], ["Si", 0.6667, 1.0, 0.1113], ["Si", 0.8333, 0.3333, 0.1113], ["Si", 0.0, 0.6667, 0.1113], ["Si", 0.0, 0.1667, 0.1113], ["C", 0.1667, 0.6667, 0.1253], ["C", 0.3333, 0.0, 0.1253], ["C", 0.1667, 0.1667, 0.1253], ["C", 0.3333, 0.5, 0.1253], ["C", 0.5, 0.8333, 0.1253], ["C", 0.5, 0.3333, 0.1253], ["C", 0.6667, 0.6667, 0.1253], ["C", 0.8333, 0.0, 0.1253], ["C", 0.6667, 0.1667, 0.1253], ["C", 0.8333, 0.5, 0.1253], ["C", 0.0, 0.8333, 0.1253], ["C", 0.0, 0.3333, 0.1253], ["Si", 0.1667, 0.6667, 0.167], ["Si", 0.3333, 0.0, 0.167], ["Si", 0.1667, 0.1667, 0.167], ["Si", 0.3333, 0.5, 0.167], ["Si", 0.5, 0.8333, 0.167], ["Si", 0.5, 0.3333, 0.167], ["Si", 0.6667, 0.6667, 0.167], ["Si", 0.8333, 0.0, 0.167], ["Si", 0.6667, 0.1667, 0.167], ["Si", 0.8333, 0.5, 0.167], ["Si", 0.0, 0.8333, 0.167], ["Si", 0.0, 0.3333, 0.167], ["C", 1.0, 0.5, 0.1808], ["C", 0.1667, 0.8333, 0.1808], ["C", 0.0, 0.0, 0.1808], ["C", 0.1667, 0.3333, 0.1808], ["C", 0.3333, 0.6667, 0.1808], ["C", 0.3333, 0.1667, 0.1808], ["C", 0.5, 0.5, 0.1808], ["C", 0.6667, 0.8333, 0.1808], ["C", 0.5, 1.0, 0.1808], ["C", 0.6667, 0.3333, 0.1808], ["C", 0.8333, 0.6667, 0.1808], ["C", 0.8333, 0.1667, 0.1808], ["Si", 1.0, 0.5, 0.2226], ["Si", 0.1667, 0.8333, 0.2226], ["Si", 0.0, 0.0, 0.2226], ["Si", 0.1667, 0.3333, 0.2226], ["Si", 0.3333, 0.6667, 0.2226], ["Si", 0.3333, 0.1667, 0.2226], ["Si", 0.5, 0.5, 0.2226], ["Si", 0.6667, 0.8333, 0.2226], ["Si", 0.5, 1.0, 0.2226], ["Si", 0.6667, 0.3333, 0.2226], ["Si", 0.8333, 0.6667, 0.2226], ["Si", 0.8333, 0.1667, 0.2226], ["C", 0.1667, 0.6667, 0.2366], ["C", 0.3333, 0.0, 0.2366], ["C", 0.1667, 0.1667, 0.2366], ["C", 0.3333, 0.5, 0.2366], ["C", 0.5, 0.8333, 0.2366], ["C", 0.5, 0.3333, 0.2366], ["C", 0.6667, 0.6667, 0.2366], ["C", 0.8333, 0.0, 0.2366], ["C", 0.6667, 0.1667, 0.2366], ["C", 0.8333, 0.5, 0.2366], ["C", 0.0, 0.8333, 0.2366], ["C", 0.0, 0.3333, 0.2366], ["H", 0.1667, 0.6667, 0.2602], ["H", 0.3333, 0.0, 0.2602], ["H", 0.1667, 0.1667, 0.2602], ["H", 0.3333, 0.5, 0.2602], ["H", 0.5, 0.8333, 0.2602], ["H", 0.5, 0.3333, 0.2602], ["H", 0.6667, 0.6667, 0.2602], ["H", 0.8333, 0.0, 0.2602], ["H", 0.6667, 0.1667, 0.2602], ["H", 0.8333, 0.5, 0.2602], ["H", 0.0, 0.8333, 0.2602], ["H", 0.0, 0.3333, 0.2602], ["O", 0.9741, 0.9313, 0.9072], ["O", 0.1895, 0.5258, 0.9129], ["O", 0.5299, 0.9248, 0.8201], ["O", 0.9941, 0.3082, 0.6945], ["Ta", 0.3133, 0.3136, 0.9401], ["O", 0.0336, 0.5281, 0.9646], ["B", 0.6392, 0.9002, 0.8109], ["Ta", 0.6503, 0.2478, 0.82], ["O", 0.3241, 0.6619, 0.6432], ["O", 0.8433, 0.6655, 0.6423], ["O", 0.0564, 0.443, 0.8687], ["B", 0.5931, 0.9113, 0.6564], ["O", 0.8978, 0.0196, 0.6958], ["O", 0.3177, 0.5789, 0.6921], ["O", 0.8262, 0.3158, 0.9073], ["Ta", 0.9583, 0.4133, 0.723], ["Ta", 0.0914, 0.0882, 0.875], ["O", 0.1929, 0.2367, 0.8449], ["O", 0.6474, 0.2002, 0.78], ["Ta", 0.0025, 0.1736, 0.6667], ["O", 0.0085, 0.1963, 0.8013], ["Ta", 0.8695, 0.2692, 0.8681], ["O", 0.3079, 0.5269, 0.8687], ["O", 0.9313, 0.9448, 0.7999], ["O", 0.0425, 0.7095, 0.9167], ["O", 0.73, 0.8211, 0.7343], ["B", 0.1791, 0.6155, 0.8085], ["O", 0.8411, 0.6943, 0.9628], ["O", 0.1499, 0.3254, 0.6415], ["O", 0.9788, 0.8072, 0.6944], ["B", 0.9328, 0.8616, 0.8228], ["O", 0.1805, 0.3349, 0.9648], ["O", 0.4232, 0.6482, 0.7393], ["O", 0.4688, 0.4764, 0.9639], ["Ta", 0.212, 0.3319, 0.8072], ["O", 0.9073, 0.4844, 0.7593], ["O", 0.3444, 0.8241, 0.9203], ["O", 0.5195, 0.3472, 0.6841], ["O", 0.9281, 0.5333, 0.6984], ["B", 0.5644, 0.3955, 0.6557], ["O", 0.0021, 0.5268, 0.6423], ["O", 0.1746, 0.22, 0.9103], ["O", 0.1672, 0.4816, 0.8037], ["O", 0.9951, 0.9274, 0.8487], ["O", 0.082, 0.657, 0.8014], ["Ta", 0.4882, 0.5668, 0.8839], ["B", 0.2206, 0.1702, 0.7482], ["O", 0.2529, 0.0534, 0.8816], ["Ta", 0.929, 0.9051, 0.7224], ["O", 0.7062, 0.5729, 0.776], ["B", 0.3028, 0.8596, 0.6995], ["Ta", 0.5229, 0.8516, 0.9364], ["O", 0.8163, 0.1803, 0.9638], ["O", 0.2164, 0.7275, 0.6833], ["O", 0.3812, 0.8548, 0.722], ["O", 0.5172, 0.4812, 0.6424], ["Ta", 0.4336, 0.073, 0.8731], ["O", 0.1414, 0.8262, 0.641], ["Ta", 0.9936, 0.8366, 0.9388], ["B", 0.1823, 0.4981, 0.883], ["O", 0.8521, 0.3235, 0.829], ["Ta", 0.3359, 0.1724, 0.6869], ["O", 0.3285, 0.1762, 0.9636], ["B", 0.2833, 0.6496, 0.6717], ["B", 0.401, 0.8371, 0.8341], ["O", 0.6585, 0.015, 0.9171], ["Ta", 0.6261, 0.5858, 0.8118], ["O", 0.1621, 0.5127, 0.735], ["O", 0.6556, 0.8457, 0.6415], ["O", 0.9773, 0.7876, 0.7532], ["O", 0.6322, 0.6161, 0.857], ["O", 0.4251, 0.4637, 0.8127], ["O", 0.5197, 0.0055, 0.9646], ["O", 0.5237, 0.9782, 0.6437], ["O", 0.6517, 0.3516, 0.642], ["O", 0.2524, 0.2569, 0.7734], ["O", 0.1541, 0.8274, 0.9644], ["Ta", 0.9161, 0.6396, 0.7789], ["O", 0.0774, 0.068, 0.7432], ["O", 0.6439, 0.8296, 0.9653], ["O", 0.0193, 0.9898, 0.9655], ["O", 0.1785, 0.1946, 0.6868], ["O", 0.33, 0.1881, 0.7305], ["O", 0.4498, 0.1568, 0.8358], ["O", 0.5933, 0.8989, 0.6869], ["O", 0.9284, 0.1358, 0.8728], ["Ta", 0.5608, 0.8431, 0.7266], ["O", 0.6615, 0.318, 0.9638], ["O", 0.3027, 0.7091, 0.8236], ["O", 0.338, 0.1625, 0.6432], ["O", 0.457, 0.4132, 0.9076], ["O", 0.847, 0.1664, 0.6423], ["O", 0.6243, 0.7667, 0.8085], ["O", 0.5183, 0.1608, 0.9108], ["O", 0.9981, 0.0184, 0.6414], ["O", 0.5403, 0.7154, 0.9103], ["O", 0.6232, 0.997, 0.7539], ["B", 0.6891, 0.1468, 0.7561], ["O", 0.3372, 0.6916, 0.9654], ["Ta", 0.17, 0.6634, 0.936], ["Ta", 0.6853, 0.1975, 0.9349], ["Ta", 0.9967, 0.6798, 0.6657], ["O", 0.3836, 0.8832, 0.8616], ["O", 0.6548, 0.1633, 0.8616], ["O", 0.7916, 0.2312, 0.7365], ["O", 0.2975, 0.9783, 0.6917], ["B", 0.2967, 0.5774, 0.7227], ["B", 0.9048, 0.0577, 0.8024], ["O", 0.6634, 0.4237, 0.8239], ["O", 0.8683, 0.7143, 0.8186], ["O", 0.7665, 0.0289, 0.8083]]}, "structure_after_r2scan": {"lattice_angstrom": [[9.228, 5.328, 0.0], [-9.228, 5.328, 0.0], [0.0, 0.0, 45.234]], "sites_fractional": [["Si", 0.9992, 0.5008, 0.6055], ["Si", 0.1633, 0.8318, 0.6049], ["Si", 0.9991, 0.0007, 0.6052], ["Si", 0.1649, 0.331, 0.6055], ["Si", 0.33, 0.664, 0.6062], ["Si", 0.3325, 0.1642, 0.6067], ["Si", 0.502, 0.4959, 0.606], ["Si", 0.6654, 0.8337, 0.6046], ["Si", 0.5034, 0.9951, 0.607], ["Si", 0.6642, 0.3349, 0.6054], ["Si", 0.8337, 0.6661, 0.605], ["Si", 0.8352, 0.1664, 0.6058], ["C", 0.1665, 0.6661, 0.5916], ["C", 0.3354, 0.9978, 0.5936], ["C", 0.1678, 0.1658, 0.5917], ["C", 0.3345, 0.499, 0.5933], ["C", 0.4968, 0.8291, 0.5915], ["C", 0.4973, 0.3299, 0.5911], ["C", 0.6664, 0.6662, 0.5927], ["C", 0.8319, 0.9992, 0.5912], ["C", 0.6665, 0.1666, 0.5935], ["C", 0.8321, 0.4989, 0.5915], ["C", 0.9983, 0.8337, 0.5913], ["C", 0.9996, 0.3344, 0.5918], ["Si", 0.1668, 0.6665, 0.5502], ["Si", 0.3341, 0.9997, 0.5509], ["Si", 0.1672, 0.1666, 0.5503], ["Si", 0.3337, 0.4997, 0.5507], ["Si", 0.4988, 0.8324, 0.5501], ["Si", 0.4989, 0.3324, 0.5501], ["Si", 0.6667, 0.6666, 0.5504], ["Si", 0.8332, 1.0, 0.55], ["Si", 0.6665, 0.1666, 0.5508], ["Si", 0.8331, 0.4996, 0.5501], ["Si", 0.9994, 0.8334, 0.55], ["Si", 0.9996, 0.3335, 0.5503], ["C", 0.1667, 0.5, 0.5364], ["C", 0.3333, 0.8333, 0.5364], ["C", 0.1667, 1.0, 0.5364], ["C", 0.3333, 0.3333, 0.5364], ["C", 0.5, 0.6667, 0.5364], ["C", 0.5, 0.1667, 0.5364], ["C", 0.6667, 0.5, 0.5364], ["C", 0.8333, 0.8333, 0.5364], ["C", 0.6667, 1.0, 0.5364], ["C", 0.8333, 0.3333, 0.5364], ["C", 0.0, 0.6667, 0.5364], ["C", 0.0, 0.1667, 0.5364], ["Si", 0.1667, 0.5, 0.4945], ["Si", 0.3333, 0.8333, 0.4945], ["Si", 0.1667, 1.0, 0.4945], ["Si", 0.3333, 0.3333, 0.4945], ["Si", 0.5, 0.6667, 0.4945], ["Si", 0.5, 0.1667, 0.4945], ["Si", 0.6667, 0.5, 0.4945], ["Si", 0.8333, 0.8333, 0.4945], ["Si", 0.6667, 1.0, 0.4945], ["Si", 0.8333, 0.3333, 0.4945], ["Si", 0.0, 0.6667, 0.4945], ["Si", 0.0, 0.1667, 0.4945], ["C", 0.1667, 0.6667, 0.4806], ["C", 0.3333, 0.0, 0.4806], ["C", 0.1667, 0.1667, 0.4806], ["C", 0.3333, 0.5, 0.4806], ["C", 0.5, 0.8333, 0.4806], ["C", 0.5, 0.3333, 0.4806], ["C", 0.6667, 0.6667, 0.4806], ["C", 0.8333, 0.0, 0.4806], ["C", 0.6667, 0.1667, 0.4806], ["C", 0.8333, 0.5, 0.4806], ["C", 0.0, 0.8333, 0.4806], ["C", 0.0, 0.3333, 0.4806], ["Si", 0.1667, 0.6667, 0.4388], ["Si", 0.3333, 0.0, 0.4388], ["Si", 0.1667, 0.1667, 0.4388], ["Si", 0.3333, 0.5, 0.4388], ["Si", 0.5, 0.8333, 0.4388], ["Si", 0.5, 0.3333, 0.4388], ["Si", 0.6667, 0.6667, 0.4388], ["Si", 0.8333, 0.0, 0.4388], ["Si", 0.6667, 0.1667, 0.4388], ["Si", 0.8333, 0.5, 0.4388], ["Si", 0.0, 0.8333, 0.4388], ["Si", 0.0, 0.3333, 0.4388], ["C", 1.0, 0.5, 0.425], ["C", 0.1667, 0.8333, 0.425], ["C", 0.0, 0.0, 0.425], ["C", 0.1667, 0.3333, 0.425], ["C", 0.3333, 0.6667, 0.425], ["C", 0.3333, 0.1667, 0.425], ["C", 0.5, 0.5, 0.425], ["C", 0.6667, 0.8333, 0.425], ["C", 0.5, 1.0, 0.425], ["C", 0.6667, 0.3333, 0.425], ["C", 0.8333, 0.6667, 0.425], ["C", 0.8333, 0.1667, 0.425], ["Si", 1.0, 0.5, 0.3832], ["Si", 0.1667, 0.8333, 0.3832], ["Si", 0.0, 0.0, 0.3832], ["Si", 0.1667, 0.3333, 0.3832], ["Si", 0.3333, 0.6667, 0.3832], ["Si", 0.3333, 0.1667, 0.3832], ["Si", 0.5, 0.5, 0.3832], ["Si", 0.6667, 0.8333, 0.3832], ["Si", 0.5, 1.0, 0.3832], ["Si", 0.6667, 0.3333, 0.3832], ["Si", 0.8333, 0.6667, 0.3832], ["Si", 0.8333, 0.1667, 0.3832], ["C", 0.1667, 0.6667, 0.3692], ["C", 0.3333, 0.0, 0.3692], ["C", 0.1667, 0.1667, 0.3692], ["C", 0.3333, 0.5, 0.3692], ["C", 0.5, 0.8333, 0.3692], ["C", 0.5, 0.3333, 0.3692], ["C", 0.6667, 0.6667, 0.3692], ["C", 0.8333, 0.0, 0.3692], ["C", 0.6667, 0.1667, 0.3692], ["C", 0.8333, 0.5, 0.3692], ["C", 0.0, 0.8333, 0.3692], ["C", 0.0, 0.3333, 0.3692], ["H", 0.1667, 0.6667, 0.3456], ["H", 0.3333, 0.0, 0.3456], ["H", 0.1667, 0.1667, 0.3456], ["H", 0.3333, 0.5, 0.3456], ["H", 0.5, 0.8333, 0.3456], ["H", 0.5, 0.3333, 0.3456], ["H", 0.6667, 0.6667, 0.3456], ["H", 0.8333, 0.0, 0.3456], ["H", 0.6667, 0.1667, 0.3456], ["H", 0.8333, 0.5, 0.3456], ["H", 0.0, 0.8333, 0.3456], ["H", 0.0, 0.3333, 0.3456], ["Si", 0.0053, 0.504, 0.9996], ["Si", 0.1659, 0.8339, 0.001], ["Si", 0.0028, 0.0003, 0.0009], ["Si", 0.1671, 0.3347, 0.0006], ["Si", 0.335, 0.6709, 0.0012], ["Si", 0.3336, 0.1671, 0.0006], ["Si", 0.4953, 0.4971, 0.9992], ["Si", 0.6646, 0.8326, 0.0007], ["Si", 0.5044, 0.0022, 0.0005], ["Si", 0.6661, 0.332, 0.9997], ["Si", 0.8319, 0.6685, 0.9996], ["Si", 0.8319, 0.1689, 0.9992], ["C", 0.1682, 0.6694, 0.0146], ["C", 0.3345, 0.0007, 0.0131], ["C", 0.1677, 0.168, 0.0143], ["C", 0.3327, 0.5023, 0.014], ["C", 0.5009, 0.8353, 0.0149], ["C", 0.5005, 0.3336, 0.0137], ["C", 0.6643, 0.6646, 0.0131], ["C", 0.8344, 0.0014, 0.0128], ["C", 0.6673, 0.1683, 0.0147], ["C", 0.8344, 0.5014, 0.0121], ["C", 0.9991, 0.8324, 0.0146], ["C", 0.0003, 0.3345, 0.0131], ["Si", 0.1668, 0.667, 0.056], ["Si", 0.3337, 0.0001, 0.0555], ["Si", 0.1668, 0.1669, 0.0558], ["Si", 0.3333, 0.5005, 0.0557], ["Si", 0.5001, 0.8337, 0.0561], ["Si", 0.5001, 0.3333, 0.0555], ["Si", 0.6659, 0.6658, 0.0553], ["Si", 0.8334, 0.0004, 0.0552], ["Si", 0.6667, 0.1668, 0.0558], ["Si", 0.8335, 0.5002, 0.055], ["Si", 0.9995, 0.8326, 0.056], ["Si", 0.9999, 0.3334, 0.0553], ["C", 0.1667, 0.5, 0.0695], ["C", 0.3333, 0.8333, 0.0695], ["C", 0.1667, 1.0, 0.0695], ["C", 0.3333, 0.3333, 0.0695], ["C", 0.5, 0.6667, 0.0695], ["C", 0.5, 0.1667, 0.0695], ["C", 0.6667, 0.5, 0.0695], ["C", 0.8333, 0.8333, 0.0695], ["C", 0.6667, 1.0, 0.0695], ["C", 0.8333, 0.3333, 0.0695], ["C", 0.0, 0.6667, 0.0695], ["C", 0.0, 0.1667, 0.0695], ["Si", 0.1667, 0.5, 0.1113], ["Si", 0.3333, 0.8333, 0.1113], ["Si", 0.1667, 1.0, 0.1113], ["Si", 0.3333, 0.3333, 0.1113], ["Si", 0.5, 0.6667, 0.1113], ["Si", 0.5, 0.1667, 0.1113], ["Si", 0.6667, 0.5, 0.1113], ["Si", 0.8333, 0.8333, 0.1113], ["Si", 0.6667, 1.0, 0.1113], ["Si", 0.8333, 0.3333, 0.1113], ["Si", 0.0, 0.6667, 0.1113], ["Si", 0.0, 0.1667, 0.1113], ["C", 0.1667, 0.6667, 0.1253], ["C", 0.3333, 0.0, 0.1253], ["C", 0.1667, 0.1667, 0.1253], ["C", 0.3333, 0.5, 0.1253], ["C", 0.5, 0.8333, 0.1253], ["C", 0.5, 0.3333, 0.1253], ["C", 0.6667, 0.6667, 0.1253], ["C", 0.8333, 0.0, 0.1253], ["C", 0.6667, 0.1667, 0.1253], ["C", 0.8333, 0.5, 0.1253], ["C", 0.0, 0.8333, 0.1253], ["C", 0.0, 0.3333, 0.1253], ["Si", 0.1667, 0.6667, 0.167], ["Si", 0.3333, 0.0, 0.167], ["Si", 0.1667, 0.1667, 0.167], ["Si", 0.3333, 0.5, 0.167], ["Si", 0.5, 0.8333, 0.167], ["Si", 0.5, 0.3333, 0.167], ["Si", 0.6667, 0.6667, 0.167], ["Si", 0.8333, 0.0, 0.167], ["Si", 0.6667, 0.1667, 0.167], ["Si", 0.8333, 0.5, 0.167], ["Si", 0.0, 0.8333, 0.167], ["Si", 0.0, 0.3333, 0.167], ["C", 1.0, 0.5, 0.1808], ["C", 0.1667, 0.8333, 0.1808], ["C", 0.0, 0.0, 0.1808], ["C", 0.1667, 0.3333, 0.1808], ["C", 0.3333, 0.6667, 0.1808], ["C", 0.3333, 0.1667, 0.1808], ["C", 0.5, 0.5, 0.1808], ["C", 0.6667, 0.8333, 0.1808], ["C", 0.5, 1.0, 0.1808], ["C", 0.6667, 0.3333, 0.1808], ["C", 0.8333, 0.6667, 0.1808], ["C", 0.8333, 0.1667, 0.1808], ["Si", 1.0, 0.5, 0.2226], ["Si", 0.1667, 0.8333, 0.2226], ["Si", 0.0, 0.0, 0.2226], ["Si", 0.1667, 0.3333, 0.2226], ["Si", 0.3333, 0.6667, 0.2226], ["Si", 0.3333, 0.1667, 0.2226], ["Si", 0.5, 0.5, 0.2226], ["Si", 0.6667, 0.8333, 0.2226], ["Si", 0.5, 1.0, 0.2226], ["Si", 0.6667, 0.3333, 0.2226], ["Si", 0.8333, 0.6667, 0.2226], ["Si", 0.8333, 0.1667, 0.2226], ["C", 0.1667, 0.6667, 0.2366], ["C", 0.3333, 0.0, 0.2366], ["C", 0.1667, 0.1667, 0.2366], ["C", 0.3333, 0.5, 0.2366], ["C", 0.5, 0.8333, 0.2366], ["C", 0.5, 0.3333, 0.2366], ["C", 0.6667, 0.6667, 0.2366], ["C", 0.8333, 0.0, 0.2366], ["C", 0.6667, 0.1667, 0.2366], ["C", 0.8333, 0.5, 0.2366], ["C", 0.0, 0.8333, 0.2366], ["C", 0.0, 0.3333, 0.2366], ["H", 0.1667, 0.6667, 0.2602], ["H", 0.3333, 0.0, 0.2602], ["H", 0.1667, 0.1667, 0.2602], ["H", 0.3333, 0.5, 0.2602], ["H", 0.5, 0.8333, 0.2602], ["H", 0.5, 0.3333, 0.2602], ["H", 0.6667, 0.6667, 0.2602], ["H", 0.8333, 0.0, 0.2602], ["H", 0.6667, 0.1667, 0.2602], ["H", 0.8333, 0.5, 0.2602], ["H", 0.0, 0.8333, 0.2602], ["H", 0.0, 0.3333, 0.2602], ["O", 0.9662, 0.919, 0.9076], ["O", 0.1881, 0.5293, 0.911], ["O", 0.5323, 0.9127, 0.82], ["O", 0.9848, 0.2974, 0.6936], ["Ta", 0.3123, 0.308, 0.9409], ["O", 0.0354, 0.5265, 0.9639], ["B", 0.6404, 0.885, 0.8116], ["Ta", 0.6434, 0.2242, 0.8213], ["O", 0.324, 0.662, 0.6428], ["O", 0.8434, 0.6613, 0.6416], ["O", 0.0552, 0.4179, 0.8679], ["B", 0.5932, 0.9082, 0.6561], ["O", 0.903, 0.0119, 0.6956], ["O", 0.3086, 0.5691, 0.6912], ["O", 0.8231, 0.3055, 0.9071], ["Ta", 0.95, 0.4008, 0.7225], ["Ta", 0.0896, 0.0712, 0.8762], ["O", 0.19, 0.2148, 0.845], ["O", 0.6447, 0.183, 0.781], ["Ta", 0.0027, 0.1676, 0.666], ["O", 0.0086, 0.1785, 0.8004], ["Ta", 0.8644, 0.248, 0.8692], ["O", 0.3084, 0.516, 0.868], ["O", 0.9321, 0.9267, 0.8008], ["O", 0.0421, 0.7074, 0.9164], ["O", 0.7252, 0.8096, 0.7327], ["B", 0.178, 0.5976, 0.807], ["O", 0.8369, 0.6869, 0.9626], ["O", 0.1483, 0.3207, 0.6411], ["O", 0.975, 0.7974, 0.6943], ["B", 0.9315, 0.8434, 0.824], ["O", 0.1779, 0.3317, 0.9641], ["O", 0.4153, 0.6394, 0.7381], ["O", 0.4684, 0.4727, 0.9636], ["Ta", 0.2105, 0.3135, 0.8078], ["O", 0.8944, 0.4711, 0.7581], ["O", 0.3475, 0.8284, 0.9194], ["O", 0.52, 0.3455, 0.6837], ["O", 0.9229, 0.5209, 0.6974], ["B", 0.5649, 0.3942, 0.6554], ["O", 0.0012, 0.5221, 0.6415], ["O", 0.1781, 0.2099, 0.91], ["O", 0.1666, 0.4637, 0.803], ["O", 0.994, 0.9102, 0.8497], ["O", 0.0786, 0.6356, 0.7998], ["Ta", 0.4884, 0.5593, 0.8843], ["B", 0.221, 0.1566, 0.7485], ["O", 0.247, 0.0293, 0.8823], ["Ta", 0.9261, 0.8942, 0.7224], ["O", 0.7024, 0.5623, 0.7766], ["B", 0.3011, 0.8573, 0.6984], ["Ta", 0.5238, 0.8468, 0.9365], ["O", 0.819, 0.178, 0.9635], ["O", 0.2135, 0.7234, 0.6827], ["O", 0.383, 0.8544, 0.7204], ["O", 0.519, 0.4807, 0.642], ["Ta", 0.4276, 0.0456, 0.8749], ["O", 0.1374, 0.8196, 0.6405], ["Ta", 0.9909, 0.8311, 0.94], ["B", 0.1814, 0.4871, 0.8821], ["O", 0.8452, 0.3033, 0.8302], ["Ta", 0.337, 0.1709, 0.6866], ["O", 0.3285, 0.1705, 0.9636], ["B", 0.2796, 0.6449, 0.6711], ["B", 0.3998, 0.8201, 0.8328], ["O", 0.66, 0.0097, 0.9172], ["Ta", 0.624, 0.5685, 0.813], ["O", 0.1537, 0.5008, 0.7342], ["O", 0.6551, 0.8428, 0.6408], ["O", 0.9742, 0.7727, 0.7531], ["O", 0.6317, 0.5989, 0.8579], ["O", 0.4238, 0.4488, 0.8129], ["O", 0.5218, 0.0049, 0.9642], ["O", 0.5255, 0.9768, 0.6433], ["O", 0.6519, 0.3503, 0.6415], ["O", 0.2542, 0.2418, 0.774], ["O", 0.1554, 0.8273, 0.964], ["Ta", 0.9124, 0.6264, 0.779], ["O", 0.0782, 0.0556, 0.7433], ["O", 0.6453, 0.8255, 0.965], ["O", 0.0176, 0.9887, 0.9651], ["O", 0.1814, 0.1961, 0.6865], ["O", 0.3301, 0.1782, 0.7303], ["O", 0.444, 0.1328, 0.8382], ["O", 0.5952, 0.8946, 0.6865], ["O", 0.9256, 0.1154, 0.8726], ["Ta", 0.5566, 0.8337, 0.7259], ["O", 0.6621, 0.3177, 0.9634], ["O", 0.3076, 0.6992, 0.8189], ["O", 0.3384, 0.1629, 0.6428], ["O", 0.4542, 0.4065, 0.908], ["O", 0.848, 0.1616, 0.6418], ["O", 0.6241, 0.7511, 0.8096], ["O", 0.5177, 0.1517, 0.9109], ["O", 0.9988, 0.0149, 0.6408], ["O", 0.5377, 0.7131, 0.9095], ["O", 0.6196, 0.9818, 0.7544], ["B", 0.6867, 0.1315, 0.7569], ["O", 0.3387, 0.6911, 0.9647], ["Ta", 0.1711, 0.6641, 0.9354], ["Ta", 0.6835, 0.1923, 0.9357], ["Ta", 0.9943, 0.6722, 0.6651], ["O", 0.3755, 0.8572, 0.8604], ["O", 0.6499, 0.1367, 0.8624], ["O", 0.7857, 0.2154, 0.7366], ["O", 0.2944, 0.9741, 0.6899], ["B", 0.2885, 0.5674, 0.7219], ["B", 0.906, 0.0398, 0.8028], ["O", 0.6558, 0.4007, 0.8234], ["O", 0.868, 0.6964, 0.8196], ["O", 0.7678, 0.0123, 0.808]]}, "definitions": "The barrier for holes is the channel's valence edge less the insulator's, and that for electrons is the insulator's conduction edge less the channel's. By our own rule, the glass's valence edge passes over one filled level for every 20 anions, which in oxides usually puts it 0.2 to 0.7 eV under the highest, and with nitrogen can put it further. Its conduction edge passes over up to as many empty levels that are spread over fewer than ten atoms.", "run_times": ["r²SCAN and HSE06 on the channel's crystal (8 atoms): 8 s on 16 vCPUs (Intel Xeon).", "melt, quench and vibrations of the glass with PET-MAD, 6 runs (105 atoms): 1,685 to 2,879 s each on 4 vCPUs (AMD EPYC).", "r²SCAN relaxation of the glass in the DFT code, 6 runs (105 atoms): 260 to 585 s each on 16 vCPUs (AMD EPYC, Intel Xeon).", "levels of the glass in the DFT code, once with HSE06 and twice with dielectric-dependent PBE0, 6 runs (105 atoms): 234 to 442 s each on 16 vCPUs (AMD EPYC).", "melt and quench of the insulator on the channel with PET-MAD, 10 runs (279 atoms): 723 to 2,339 s each on 16 vCPUs (AMD EPYC, Intel Xeon).", "r²SCAN relaxation of the stack in the DFT code, 10 runs (375 atoms): 193 to 416 s each on 16 vCPUs (AMD EPYC, Intel Xeon)."]}